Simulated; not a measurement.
{"formula": "LiPtBe4", "space_group": "F-43m", "property": "electric field gradients and quadrupole couplings", "method": {"name": "r²SCAN", "program": "dft", "known_error": "In our tests on 74 crystals, 83 quadrupole couplings of various elements lay typically 10% from the measured ones, and within 25% four times in five, though small ones can be far off."}, "notes": ["The gradients are for atoms at rest. Vzz is the tensor's principal value of largest size. A coupling is the size of eQVzz/h, for the isotope's tabulated quadrupole moment Q (Stone, IAEA, INDC(NDS)-0833, 2021).", "Spin–orbit coupling is left out, which can move the gradients at and beside Pt. In our tests it moved some heavy elements' by next to nothing, and Bi's in Bi₂Se₃ by over half."], "values": {"sites": {"Li": {"Vzz_1e21_V_per_m2": 0.0}, "Pt": {"Vzz_1e21_V_per_m2": 0.0}, "Be": {"Vzz_1e21_V_per_m2": -0.28, "asymmetry": 0.0, "Vzz_axis": "along ⟨111⟩", "isotope": "9Be", "quadrupole_coupling_size_MHz": 0.362, "highest_NQR_line_MHz": 0.181}}}, "structure": {"cell": {"a": 6.093}, "sites": [["Li", "4a", 0, 0, 0], ["Pt", "4c", 0.25, 0.25, 0.25], ["Be", "16e", 0.6246, 0.6246, 0.6246]], "relaxed_in": "r²SCAN", "starting_structure": "a calculated one from the Alexandria database"}, "ground_state": {"method": "r²SCAN", "program": "dft", "energy_above_hull_meV_per_atom": 0, "magnetic_order": "none"}, "notes_on_the_results": {"notes": ["Among the atoms of Be, Vzz lies along 4 different directions."]}, "run_times": {"this_property": ["r²SCAN single point with electric field gradients, 2 runs (6 atoms): 4 s (15×15×15 k-mesh) and 5 s (19×19×19 k-mesh) on 4 vCPUs (AMD EPYC)."]}}